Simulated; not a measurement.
{"material": "amorphous Si₄₁Na₃₂Al₂₇ oxide", "nominal_atomic_percent": {"Al": 11.32, "Na": 13.42, "O": 58.07, "Si": 17.19}, "how_its_cells_were_made": "The learned potential PET-MAD-S 1.6 cooled 6 melts of about 99 atoms (starting temperature 4100 to 4400 K) at 90 to 96 K/ps, with its pressure corrected to DFT's, to 45% of their starting temperature, and then to 300 K in a few ps. VASP, in r²SCAN+rVV10 without spin, then relaxed each glass's atoms and volume at 0 K. Springs kept the hot anions from pairing. So fast a quench leaves more disorder than a real glass has, and the composition may really crystallise or unmix.", "cells": 6, "density": {"method": "The volume that VASP's r²SCAN+rVV10 gave after the learned potential's quench.", "known_error": "It was 4% from the measured density (root mean square) in 45 oxide glasses and dense films.", "g_per_cm3": 2.4}, "thermal_conductivity": {"method": "Calculated by the harmonic theory of Allen and Feldman, in r²SCAN+rVV10 without spin, by our plane-wave PAW DFT code. That relaxed each cell's atoms again at its volume, to 0.003 eV/Å, and found its force constants by perturbation theory, at 500 eV and Γ. They were interpolated to 4×4×4 wavevectors, with the long-ranged forces of the Born charges. A mode's diffusivity sums its couplings to the others by the heat flux, and we gave that sum's delta function a Gaussian's standard deviation of 1.3 meV, which is four spacings of the lower half of the modes. The modes have Bose–Einstein statistics, and the structure is frozen at every temperature. Anharmonicity, the long free paths of sound waves, any electrons' heat and a film's interfaces are left out.", "known_error": "It usually reads low, and it failed its check on films. For about 55 bulk oxide glasses at room temperature, it gave a median 0.8 of the measured value, and 0.65 to 1.1 for eight in ten. About a quarter of those were measured as diffusivities, which we multiplied by our own heat capacities. For 19 oxide and nitride films the median was 0.8 too, but that range was 0.5 to 1.6, and it predicted the changes between one laboratory's films no better than assuming none. In–Zn and In–Ga–Zn oxides read 0.45 to 0.75, and no oxide of Hf or Zr could be checked. Other temperatures are nearly unchecked, and the cold values can be much lower still, as Si₃N₄'s was at 100 K.", "numerical_tests": "In tests on three to fourteen oxide cells each, other k-points, a higher cutoff or HSE06 moved the value at 300 K by under 2%. Twice the atoms moved Al₂O₃'s by 2%, and SiO₂'s by −1 ± 8%. VASP's force constants, with our own sum, agreed within 3% in two cells.", "at_300_k_w_per_m_k": 0.82, "its_standard_error_over_the_cells": 0.03, "by_cell_at_300_k_w_per_m_k": {"1": 0.86, "2": 0.751, "3": 0.887, "4": 0.897, "5": 0.759, "6": 0.764}, "thermal_diffusivity_at_300_k_mm2_per_s": 0.419, "by_temperature_w_per_m_k": {"100 K": 0.432, "150 K": 0.587, "200 K": 0.692, "250 K": 0.765, "300 K": 0.82, "400 K": 0.892, "500 K": 0.936, "600 K": 0.965}}, "minimum_thermal_conductivity": {"method": "Cahill and Pohl's formula, for comparison, with the speeds of sound from Voigt's averages of VASP's r²SCAN+rVV10 elastic constants. For those a learned potential proposed how the ions follow a strain.", "known_error": "For about 75 oxides and nitrides, the value at 300 K was a median 1.0 times the measured one, and 0.7 to 1.6 for eight in ten. Such cells' Young's moduli average about a fifth under the measured ones, so the speeds are probably a tenth low.", "longitudinal_and_transverse_speeds_km_per_s": [5.1, 2.99], "at_300_k_w_per_m_k": 0.95, "at_high_temperature_w_per_m_k": 1.1}, "thermodynamics": {"method": "Our harmonic sums over the same r²SCAN+rVV10 modes of our DFT code, at constant volume.", "known_error": "They weren't checked against measurements. They leave out anharmonicity, expansion, the glass transition and the configurational entropy.", "heat_capacity_j_per_g_k": {"100 K": 0.335, "150 K": 0.496, "200 K": 0.625, "250 K": 0.729, "300 K": 0.813, "400 K": 0.937, "500 K": 1.02, "600 K": 1.07}, "vibrational_entropy_at_300_k_j_per_k_and_mole_of_atoms": 17.3, "zero_point_energy_mev_per_atom": 88.5}, "vibrations": {"method": "Our sums over the same harmonic r²SCAN+rVV10 modes and Allen–Feldman diffusivities of our DFT code, with the cells pooled. A participation ratio is 1 where all atoms share a mode's energy equally.", "known_error": "They weren't checked against measurements. In four cells of various glasses, VASP's wavenumbers agreed within about 5 cm⁻¹ (root mean square). So small a cell describes the lowest band poorly, and overstates a localised mode's participation ratio.", "columns": ["per cent of the modes", "their mean diffusivity in mm²/s", "per cent of the conductivity at 300 K", "their mean participation ratio at Γ", "per cent of the infrared intensity at Γ, by the Born charges of every cell"], "by_wavenumber_per_cm": {"0 to 100": [8.0, 0.682, 19.6, 0.27, 0.9], "100 to 200": [16.5, 0.521, 29.8, 0.33, 2.5], "200 to 300": [14.2, 0.455, 20.8, 0.41, 3.0], "300 to 400": [12.3, 0.378, 13.4, 0.44, 5.0], "400 to 500": [10.2, 0.286, 7.3, 0.41, 8.9], "500 to 600": [5.7, 0.223, 2.7, 0.32, 4.0], "600 to 700": [6.3, 0.247, 2.7, 0.29, 6.3], "700 to 800": [6.9, 0.179, 1.7, 0.24, 9.9], "800 to 900": [3.6, 0.077, 0.3, 0.09, 10.2], "900 to 1000": [6.1, 0.125, 0.6, 0.12, 22.1], "1000 to 1100": [7.0, 0.207, 0.9, 0.16, 19.7], "1100 to 1200": [3.2, 0.196, 0.3, 0.11, 7.0], "1200 to 1300": [0.1, 0.201, 0.0, 0.02, 0.3]}}, "dielectric_response": {"method": "Perturbation theory in r²SCAN+rVV10 by our DFT code, on a shifted 2×2×2 mesh, with the ions' part from the harmonic modes at Γ. One soft mode can dominate that part in a cell, so these are medians over every cell.", "known_error": "These weren't themselves checked against measurements. In 356 oxide cells both constants were a median 2% above those of a method in VASP, whose static constant erred by about 25% against measured oxides. That one was 1.6 to 1.8 times too high for five of nine films with much La or Zr, and only 0.4 to 0.6 of the four highest measured constants, those of Nb₂O₅, SrTa₂O₆, LaLuO₃ and a bismuth borate.", "electronic_dielectric_constant": 2.26, "static_dielectric_constant": 6.44, "mean_born_charges_e": {"Al": 2.54, "Na": 1.09, "O": -1.62, "Si": 2.97}}, "run_times": ["r²SCAN+rVV10 relaxation, perturbation theory with a field and Allen–Feldman sums in our DFT code, 6 runs (98 to 102 atoms): 364 to 596 s each on 16 vCPUs (AMD EPYC, Intel Xeon)."]}